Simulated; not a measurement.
{"formula": "CdGaSbS", "space_group": "R3m", "property": "vacancy", "of": {"defect": "Cd vacancy", "charge": 0}, "method": {"name": "r²SCAN+rVV10 supercell, relaxed in a fixed cell", "program": "dft", "known_error": "In 25 pure metals the vacancy's energy was 0.3 eV from the measured one on average and up to 1.1 eV off, and five vacancies other than O's in compounds with a gap were 0.2 to 1.1 eV too low; no alloy or metallic compound was checked, and of magnetic compounds only two oxides, whose O vacancies were 0.3 and 0.9 eV too high."}, "notes": ["It is in a supercell of 64 atoms that repeats every 12.0 Å.", "In the compound the chemical potential of Cd is at most its element's, and wherever it is lower, the vacancy costs less by as much.", "This functional tends to spread holes that may really be localised, with a distortion and a deep level, and no starting structure was made to localise a single one.", "Only the neutral defect was calculated, though in a crystal with a gap a charged one may cost less.", "The values leave out spin–orbit coupling.", "The remaining notes are on the crystal's structure and ground state.", "Without spin–orbit coupling, a narrow gap in r²SCAN+rVV10 of a compound of Sb, Te, Hg or Tl can be too wide as well as too narrow.", "With spin–orbit coupling a gap in r²SCAN+rVV10 is usually too narrow, so it needn't be nearer the real one than the gap without."], "caution": "Some of these results are doubtful; see the notes after them.", "values": {"formation_energy_with_its_atom_put_in_its_element_eV": 1.91, "the_same_with_no_atom_moved_eV": 2.43, "element_as": "hcp Cd (space group P6_3/mmc)", "change_of_net_moment_muB": 0.0}, "structure": {"cell": {"a": 4.239, "c": 20.65}, "sites": [["Cd", "3a", 0, 0, 0], ["Ga", "3a", 0, 0, 0.489], ["Sb", "3a", 0, 0, 0.8655], ["S", "3a", 0, 0, 0.3762]], "relaxed_in": "r²SCAN+rVV10", "starting_structure": "a calculated one, made by putting other elements into a structure from the Materials Project or the Crystallography Open Database and relaxing it with the learned potential PET-OMat"}, "ground_state": {"method": "r²SCAN+rVV10", "program": "dft", "energy_above_hull_meV_per_atom": 14, "magnetic_order": "none"}, "notes_on_the_results": {"notes": ["In the unrelaxed cell, electrons or holes crowd the bands, for which our own rough estimate has taken 0.35 eV off. Without such corrections, relaxing gains 0.63 eV.", "Relaxing moves the nearest atoms: 3 S by 0.06 Å inwards; 1 Sb by 0.39 Å inwards.", "The crystal's gap in r²SCAN+rVV10 is 0.52 eV, and the vacancy leaves 2.0 holes in the valence band or near it. Electrons or holes crowd the band of so small a cell, and an estimate of that, 0.27 eV, has been taken off the energy. Even so, the vacancy's energy can lie 0.5 eV from a lone one's.", "A learned potential (PET-OMat) gave DFT its first guess, and found no other low minimum by pushing the atoms around this vacancy. From the undistorted crystal, DFT reached the same energy. Two further starting structures for DFT had a new bond between two of the vacancy's anions. Those gave no clearly lower form."]}, "run_times": {"this_property": ["The learned potential PET-OMat, relaxations of a supercell with a vacancy (63 atoms, 1 defect position): 27 s on 16 vCPUs (AMD EPYC).", "r²SCAN+rVV10 relaxation in a fixed cell (63 atoms, 2×2×2 k-mesh, 5 steps): 91 s on 4 vCPUs (Intel Xeon 6975P-C).", "r²SCAN+rVV10 relaxation in a fixed cell, 3 runs (2×2×2 k-mesh): from 28 s (64 atoms, 5 steps) to 53 s (63 atoms, 9 steps) on 16 vCPUs (AMD EPYC), summing to 2.0 min.", "r²SCAN+rVV10 relaxation in a fixed cell (63 atoms, 2×2×2 k-mesh, 12 steps): 7 s on one H100 GPU.", "r²SCAN+rVV10 single point, 7 runs (63 atoms, 2×2×2 k-mesh, spin-polarised): 34 to 80 s each on 16 vCPUs, summing to 6.2 min.", "r²SCAN+rVV10 single point, 4 runs: from 6 s (4 atoms, 128 k-points) to 93 s (63 atoms, 2×2×2 k-mesh, spin-polarised) on 4 vCPUs, summing to 2.7 min.", "r²SCAN+rVV10 single point (63 atoms, 32 k-points): 5 s on one H100 GPU.", "Together these used 2.6 vCPU-hours and 12 s of an H100.", "Its runs, timed or not, include those on the perfect crystal, but not any shared ones behind its element's energy."]}}